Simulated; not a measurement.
{"formula": "CaAuGa", "space_group": "Pnma", "property": "Bader charges", "method": {"name": "r²SCAN, with Bader's analysis of the density", "program": "our DFT code", "known_error": "In our tests on over 100 crystals, our DFT code's and VASP's mean charges of an element differed by 0.01 e in the median, and by about 0.3 e at most, in perchlorates, where our DFT code's match a calculation with all the electrons."}, "notes": ["A Bader charge is not an oxidation state: in a salt it's usually smaller, and in an alloy it also counts how the atoms share the space.", "Our own script averages the atoms' charges, and gives any maximum of the density on a bond between two like atoms of a non-metal or metalloid to those atoms.", "Electrons between the atoms, as in an electride, count as an atom's unless the density has a maximum there.", "The values leave out spin–orbit coupling.", "The remaining notes are on the crystal's structure and ground state.", "A real form can lie above another if it is made at high pressure or temperature. DFT can also misrank two forms, as r²SCAN puts rutile above anatase, and hcp Co above bcc."], "caution": "The crystal's structure or ground state is in some doubt; see the notes after the results.", "structure": {"cell": {"a": 7.298, "b": 4.548, "c": 7.666}, "sites": [["Ca", "4c", 0.0062, 0.25, 0.1994], ["Au", "4c", 0.2956, 0.25, 0.907], ["Ga", "4c", 0.1802, 0.25, 0.5802]], "relaxed_in": "r²SCAN", "starting_structure": "a measured one from the Crystallography Open Database"}, "values": {"mean_charges_e": {"Ca": 1.41, "Au": -1.42, "Ga": 0.01}, "mean_basin_volumes_Å3": {"Ca": 13.8, "Au": 30.2, "Ga": 19.6}}, "ground_state": {"method": "r²SCAN", "program": "our DFT code", "energy_above_hull_meV_per_atom": 7, "magnetic_order": "none"}, "notes_on_the_results": {"notes": ["The remaining notes are on the crystal's structure and ground state.", "The crystal lies 7 meV per atom above another structure of this formula, one built by analogy with a form of AcAuGa, in space group Imm2."]}, "run_times": {"this_property": ["Our DFT code, r²SCAN single point with Bader charges (12 atoms, 350 k-points): 11 s on 16 vCPUs (AMD EPYC)."]}}